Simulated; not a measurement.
{"formula": "Ti2NbZnN", "space_group": "P4/mmm", "property": "plasma frequency and Fermi velocity", "method": {"name": "r²SCAN", "program": "The DFT code and BoltzTraP2 26.3.1", "known_error": "In our tests on 28 metals, its plasma frequencies missed the measured ones by 13% in the median and were mostly too high, most of all in the magnets Fe and FeSn, at 1.7 and 2.6 times the measured."}, "notes": ["BoltzTraP2 interpolated the bands from 648 irreducible k-points. The sums over the Fermi surface are at 300 K, without spin–orbit coupling. The plasma frequency is Drude's, unscreened. All electrons are taken to have one mean free path λ, which isn't calculated. Correlations that make electrons heavier are left out."], "structure": {"cell": {"a": 4.027, "c": 4.343}, "sites": [["Ti", "2e", 0, 0.5, 0.5], ["Nb", "1a", 0, 0, 0], ["Zn", "1c", 0.5, 0.5, 0], ["N", "1b", 0, 0, 0.5]], "relaxed_in": "r²SCAN", "starting_structure": "a calculated one from the Alexandria database"}, "values": {"plasma_frequency_eV": 2.12, "rms_fermi_velocity_1e5_m_per_s": 3.03, "resistivity_times_mean_free_path_1e-16_ohm_m2": 35.0, "lowest_plasma_frequency_eV": 1.87, "highest_plasma_frequency_eV": 2.54, "resistivity_times_mean_free_path_along_best_axis_1e-16_ohm_m2": 25.8, "resistivity_times_mean_free_path_along_worst_axis_1e-16_ohm_m2": 42.6}, "ground_state": {"method": "r²SCAN", "program": "dft", "energy_above_hull_meV_per_atom": 115, "magnetic_order": "none"}, "notes_on_the_results": {"notes": ["The plasma frequency is 1.87 eV in the ab plane and 2.54 along c, with a root mean square of 2.12. On their own k-mesh, these sums have 0.26 states per eV and atom at the Fermi level.", "The resistivity times λ is 42.6 × 10⁻¹⁶ Ω m² in the ab plane and 25.8 along c, with a harmonic mean of 35.0."]}, "run_times": {"this_property": ["r²SCAN single point with band energies, 4 runs (5 atoms, 588 k-points): from 9 s (bands at 112 k-points) to 14 s (bands at 320 k-points) on 4 vCPUs, summing to 46 s.", "r²SCAN single point with band energies (5 atoms, 588 k-points, bands at 648 k-points): 5 s on 16 vCPUs (AMD EPYC).", "BoltzTraP2, band interpolation and Boltzmann transport, 3 runs (5 atoms, 5 bands): from 3 s (112 irreducible k-points) to 8 s (648 irreducible k-points) on 4 vCPUs (Intel Xeon), summing to 15 s.", "Together these used 5.4 vCPU-minutes."]}}